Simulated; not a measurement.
{"formula": "Mg3CuGa3Ge2", "space_group": "P-62m", "property": "relaxed structure and formation energy", "method": {"name": "r²SCAN", "program": "dft", "known_error": "On alloys and other crystals with few anions or none in our tests, it missed measured formation enthalpies by 0.05 eV per atom and volumes by 1.5% on average. Its competing phases and elements may have used any of our builds. Put on one zero, their energies agreed within 0.13 meV per atom in nine of ten, but about one magnetic run in fifty ended in another state."}, "notes": ["A learned potential took the relaxation's first steps, and DFT finished it. No distortion of lower symmetry was looked for, except any that an order of spins or orbitals brings, so the crystal may be unstable against one.", "The hull is built from a list of measured and predicted phases of these elements, in the same method. Most of those were relaxed by a learned potential and then loosely by DFT, which in a few left the potential's cell as it was.", "In our tests the cohesive energies of 22 transition metals missed by 0.4 eV per atom on average, and a compound carries its elements' errors in proportion.", "The states at the Fermi level are averaged over about 0.1 eV.", "Our list of phases has no other structure of this formula, so none was compared."], "values": {"formation_energy_eV_per_atom": -0.142, "energy_above_hull_meV_per_atom": 67, "cohesive_energy_eV_per_atom": 2.95, "band_gap_eV": 0.0, "states_at_fermi_level_per_eV_per_atom": 0.23, "unenhanced_sommerfeld_coefficient_mJ_per_K2_per_mol_of_atoms": 0.55, "density_g_per_cm3": 5.21, "volume_Å3_per_atom": 17.39, "magnetic_order": "none", "dimensions_of_bonding": 3, "is_polar": false, "nearest_neighbours_Å": {"Cu–Ga": 2.57, "Ga–Ge": 2.61, "Mg–Cu": 2.69}, "neighbours": {"Mg": "1 Cu at 2.69 Å, 4 Ge at 2.87 Å and 6 Ga (4 at 3.08 and 2 at 3.14 Å)", "Cu": "6 Ga at 2.57 Å and 3 Mg at 2.69 Å", "Ga": "2 Cu at 2.57 Å, 2 Ge at 2.61 Å, 2 Ga at 2.80 Å and 6 Mg (4 at 3.08 and 2 at 3.14 Å)", "Ge": "3 Ga at 2.61 Å and 6 Mg at 2.87 Å"}, "shortest_distances_of_other_pairs_Å": {"Mg–Mg": 3.56, "Ge–Ge": 3.88, "Cu–Cu": 4.0}, "lowest_mixture_of_other_formulas": [{"formula": "Mg2Ge", "space_group": "Fm-3m", "share_of_atoms": 0.5, "formation_energy_eV_per_atom": -0.351, "structure_is_from": "the Materials Project"}, {"formula": "CuGa2", "space_group": "Fm-3m", "share_of_atoms": 0.333, "formation_energy_eV_per_atom": -0.099, "structure_is_by_analogy": true}, {"formula": "Ga", "share_of_atoms": 0.111}, {"formula": "Ge", "share_of_atoms": 0.056}], "energy_above_that_mixture_meV_per_atom": 67}, "structure": {"cell": {"a": 6.724, "c": 3.996}, "sites": [["Mg", "3f", 0.3993, 0, 0], ["Cu", "1a", 0, 0, 0], ["Ga", "3g", 0.7598, 0, 0.5], ["Ge", "2d", "1/3", "2/3", 0.5]], "relaxed_in": "r²SCAN", "before_relaxation": {"source": "a calculated one from the Alexandria database", "space_group": "P-62m", "cell": {"a": 6.925, "c": 3.942}, "sites": [["Mg", "3f", 0.3963, 0, 0], ["Cu", "1a", 0, 0, 0], ["Ga", "3g", 0.7582, 0, 0.5], ["Ge", "2d", "1/3", "2/3", 0.5]]}}, "notes_on_the_results": {"notes": ["The formation energy is relative to hcp Mg, fcc Cu, α-Ga and diamond Ge.", "The CuGa₂ in the mixture lies 21 meV per atom below a measured form, which is in space group P4/mmm (COD 1524302).", "No moments survive from a start with parallel spins."]}, "run_times": {"relaxation_and_ground_state": ["The learned potential PET-MAD, first guess at the structure, which DFT may not use (9 atoms): 11 s on 4 vCPUs (AMD EPYC).", "r²SCAN single point, 4 runs (9 atoms): from 10 s (243 k-points, light settings) to 18 s (832 k-points) on 4 vCPUs (AMD EPYC), summing to 58 s.", "r²SCAN relaxation (9 atoms, 360 k-points, 5 steps): 23 s on 4 vCPUs (AMD EPYC).", "r²SCAN single point with band energies (9 atoms, 360 k-points, bands at 144 k-points): 10 s on 16 vCPUs (AMD EPYC).", "Together these used 8.8 vCPU-minutes."]}}